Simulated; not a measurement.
{"molecule": "YI3", "what": "How yttrium triiodide ionises, takes up an electron and breaks into ions, in the gas", "formula": "I3Y", "about": "Each species is calculated as one molecule in vacuum, in its lowest form found. Molecules are chosen to fill series, and some have never been made.", "series": ["The ions of MI3, in the gas", "The ions of YX3, in the gas", "The ions of YCl₃₋ₙIₙ, in the gas", "The ions of YIₙ, in the gas", "The ions of YI₃₋ₙ(OH)ₙ, in the gas", "Ions by the loss of I from MI3, in the gas", "Ions by the loss of X from YX3, in the gas", "Ions by the loss of I from YIₙ, in the gas"], "method": {"program": "PySCF 2.15.1, with density fitting. Our own code converges most of its orbitals, by direct minimisation, moves the atoms, and does some of its sums in a faster order.", "structures": "Relaxed in ωB97X-D3(BJ) and def2-TZVP (def2-SVP on C and H past 12 atoms), with core potentials beyond Kr, and with diffuse s and p functions for an anion. Differences of its forces gave the harmonic vibrations. Hirshfeld's charges and spins rest on spherical, spin-restricted Hartree–Fock atoms in their ground configurations, with fractional fillings.", "search": "A neutral's shapes, conformers and spins were searched with the learned potential OrbMol-v2, and then with DFT. Each ion was relaxed in its likely spins, first in def2-SVP, from the neutral's structure, from forms that the potential proposed and, with up to 8 atoms, from stretched and bent ones. It's the lowest form that any start reached, even if its bonds changed. Other isomers weren't searched for, and may lie lower.", "energies": "Differences of single points on those structures, with all electrons and scalar relativity (X2C), in x2c-TZVPPall with diffuse s, p and d functions (on H, x2c-TZVPall with a diffuse s). Each electronic state is the lowest found in ωB97X-D3(BJ), and the other methods start from it. Open shells are unrestricted, and so is a singlet where that was found to lower it. The main method is ωB97M-V, whose VV10 term is added after convergence, and B2GP-PLYP is a double hybrid. Each species has the spin that is lowest in ωB97M-V, unless all three other functionals put another lower. PBE0, and r²SCAN more so, tend to spread a hole or an extra electron too widely, which makes such ions too stable. An anion counts only if it holds its electron, in ωB97M-V and at its own structure, since the energy of one that doesn't depends on the basis.", "CCSD(T)": "On BHandHLYP's determinant of the same state, in x2c-QZVPPall with diffuse s to f functions (on H, x2c-TZVPPall with diffuse s and p). The empty orbitals are cut to the natural ones with fillings over about 10⁻⁴, and MP2 adds the rest. The valence is correlated, with the outer core of groups 1 to 12 and the filled d shell of groups 13 and 14. It isn't extrapolated to a complete basis.", "shared_terms": "Every method's value includes the same spin–orbit shift, from two-component X2C with Boettger's screening, in a split-valence basis, with 30% exact and 70% non-collinear Slater exchange, whose spin part is scaled where a transition metal's spin would otherwise change. In tests that scaling itself lowered a state by up to 0.14 eV (2% of an ionisation energy), and which states had it isn't recorded. The shift can also miss much of a degenerate level's lowering, which matters most in small radicals of heavy metals. Adiabatic values and thresholds are for 0 K, with the same unscaled zero-point energies. Vertical ones have none. An affinity is positive where the anion lies below the neutral.", "neutrals_whose_search_was_refined_in_PBE0-D3(BJ)_in_dft": ["YI3", "YI2"]}, "checks_against_measurements": ["On 24 measured vertical ionisation energies of transition metals' compounds (d⁰ and d¹⁰ halides and oxides, metallocenes and two carbonyls), ωB97M-V is off by a mean of 0.22 eV (2.3%), which passes the limit of 5% that was set beforehand, as do its trends. It had no case like this one, so this counts as unchecked.", "On 23 measured adiabatic ionisation energies of transition metals' compounds (small oxides, carbonyls, Cp compounds and three monofluorides), ωB97M-V is off by a mean of 0.22 eV (2.9%), which passes the limit of 5% that was set beforehand, as do its trends. It had no case like this one, so this counts as unchecked.", "On 36 measured adiabatic electron affinities of transition metals' compounds (mostly oxides and carbonyls, with only two halides), ωB97M-V is off by a mean of 0.20 eV (9.8%), which passes the limit of 12% that was set beforehand, as do its trends. It had no case like this one, so this counts as unchecked.", "On 14 measured vertical detachment energies (two thirds of them of metal halides' closed-shell anions), ωB97M-V is off by a mean of 0.13 eV (2.7%), but that is too few to judge. It gave no value for 1 more. Its mean signed error is -2.0%, and its largest is 0.22 eV. Its differences between related molecules are 17% off, and 5 of the 5 that are clearly not zero have the right sign. The other methods' mean errors are PBE0-D3(BJ) 11.1% on 14, r²SCAN-D4 15.0% on 14, B2GP-PLYP-D3(BJ) 5.4% on 14, CCSD(T) 1.2% on 14.", "On 16 measured thresholds of dissociative ionisation (of halomethanes, three hydrides and three carbonyls), ωB97M-V is off by a mean of 0.25 eV (2.1%), which passes the limit of 3% that was set beforehand, as do its trends. It had no case like this one, so this counts as unchecked.", "Vertical affinities and the other thresholds have no check of their own."], "check_of_the_search": "120 of these molecules, of up to 25 atoms, were drawn at random and calculated again from other starts, with twice the search. Of 63 main-group ones, 59 kept their ionisation energies and adiabatic affinity within 0.05 eV (about 0.5% of an ionisation energy), and in 1 a value changed by over 0.2 eV or only one search found the ion. Of 57 with a transition metal, 54 kept their ionisation energies and adiabatic affinity within 0.05 eV (about 0.5% of an ionisation energy), and in none a value changed by over 0.2 eV or only one search found the ion.", "check_in_a_second_code": "Psi4 1.11 repeated ωB97M-V's single points for 56 small molecules drawn at random, from its own first guess and with no search for the electronic state. Of 99 adiabatic ionisation energies and affinities, 88 agree within 0.02 eV (about 0.2% of an ionisation energy, or 1% of an affinity), and 9 differ by over 0.1 eV. In 8 of those Psi4's total energies are the higher, as they would be if it stopped in a higher state. The median difference is 0.3 meV. ", "doubts": ["ωB97X-D3(BJ)'s bonds from iodine to heavy atoms are often 1 to 2% shorter than PBE0-D3(BJ)'s, and probably too short and stiff. We estimate that this lowers every method's vertical affinity and detachment energy by about 0.05 eV for each iodine, and by up to 0.3 eV (10 to 17%) in SnI4.", "Some of these results are doubtful; see the notes after them."], "ionisation": {"vertical_ionisation_energy": {"eV": {"ωB97M-V": 9.64, "PBE0-D3(BJ)": 9.14, "r²SCAN-D4": 8.96, "B2GP-PLYP-D3(BJ)": 9.38, "CCSD(T)": 9.58}, "agreement": "They agree on its sign, and span 0.68 eV (7% of ωB97M-V's).", "of_which_eV": {"spin–orbit": -0.17}}, "adiabatic_ionisation_energy": {"eV": {"ωB97M-V": 9.05, "PBE0-D3(BJ)": 8.86, "r²SCAN-D4": 8.85, "B2GP-PLYP-D3(BJ)": 8.97, "CCSD(T)": 9.11}, "agreement": "They agree on its sign, and span 0.26 eV (3% of ωB97M-V's).", "of_which_eV": {"zero-point": 0.0, "spin–orbit": -0.07}}, "the_ion's_relaxation_from_the_neutral's_structure_in_ωB97M-V_eV": -0.7, "the_orbital_that_is_emptied_in_ωB97M-V": {"percent_on": {"I 5p": 100}, "rms_radius_Å": 3.1, "without_that_electron_it_is_a": "doublet"}}, "attachment": {"vertical_electron_affinity": {"eV": {"ωB97M-V": 1.63, "PBE0-D3(BJ)": 1.67, "r²SCAN-D4": 1.72, "B2GP-PLYP-D3(BJ)": 1.6, "CCSD(T)": 1.63}, "agreement": "They agree on its sign, and span 0.12 eV (7% of ωB97M-V's).", "of_which_eV": {"spin–orbit": -0.01}}, "adiabatic_electron_affinity": {"eV": {"ωB97M-V": 1.86, "PBE0-D3(BJ)": 1.88, "r²SCAN-D4": 1.95, "B2GP-PLYP-D3(BJ)": 1.81, "CCSD(T)": 1.87}, "agreement": "They agree on its sign, and span 0.14 eV (8% of ωB97M-V's).", "of_which_eV": {"zero-point": 0.01, "spin–orbit": -0.01}}, "anion's_vertical_detachment_energy": {"eV": {"ωB97M-V": 1.84, "PBE0-D3(BJ)": 1.87, "r²SCAN-D4": 1.91, "B2GP-PLYP-D3(BJ)": 1.79, "CCSD(T)": 1.82}, "agreement": "They agree on its sign, and span 0.12 eV (7% of ωB97M-V's).", "of_which_eV": {"spin–orbit": -0.02}}, "the_ion's_relaxation_from_the_neutral's_structure_in_ωB97M-V_eV": -0.22, "the_extra_electron's_orbital_in_the_relaxed_anion_in_ωB97M-V": {"percent_on": {"Y 4d": 52, "Y 5s": 32, "beyond the free atoms' filled and partly filled shells": 15}, "rms_radius_Å": 2.0, "without_that_electron_it_is_a": "singlet"}}, "breaking": {"a_threshold_is": "The least energy that an electron has to bring, for two parts at rest in their lowest forms. An ion can appear later than that, since no barrier or rate of breaking is calculated, and attachment happens only at the molecule's resonances, which aren't calculated either. A negative threshold means that the step gives out energy. To break a bond into neutrals or an ion pair, an electron usually has to excite the molecule first, which can take several eV more than the energy given. Only the breaks that are listed were calculated, and another, such as one within a ligand or the loss of H2 or HX, may need less.", "breaks": [{"parts": [{"species": "YI2", "name": "yttrium diiodide", "spins": {"YI2": "doublet", "YI2⁺": "singlet", "YI2⁻": "singlet"}, "in_ωB97M-V_eV": {"adiabatic ionisation energy": 6.49, "adiabatic electron affinity": 1.83}}, {"species": "I", "name": "iodine atom", "spins": {"I": "doublet", "I⁺": "triplet", "I⁻": "singlet"}, "in_ωB97M-V_eV": {"adiabatic ionisation energy": 10.32, "adiabatic electron affinity": 2.92}}], "thresholds": [{"bond dissociation energy at 0 K": "YI3 → YI2 + I", "eV": {"ωB97M-V": 3.83, "PBE0-D3(BJ)": 3.88, "r²SCAN-D4": 3.93, "B2GP-PLYP-D3(BJ)": 3.84, "CCSD(T)": 3.86}, "agreement": "They agree on its sign, and span 0.10 eV (3% of ωB97M-V's).", "of_which_eV": {"zero-point": -0.02, "spin–orbit": -0.29}}, {"dissociative ionisation": "e⁻ + YI3 → YI2⁺ + I + 2 e⁻", "eV": {"ωB97M-V": 10.32, "PBE0-D3(BJ)": 10.29, "r²SCAN-D4": 10.3, "B2GP-PLYP-D3(BJ)": 10.29, "CCSD(T)": 10.37}, "agreement": "They agree on its sign, and span 0.08 eV (1% of ωB97M-V's).", "of_which_eV": {"zero-point": -0.01, "spin–orbit": -0.3}, "dissociation_energy_of_YI3⁺_into_these_in_ωB97M-V_eV": 1.26}, {"dissociative ionisation": "e⁻ + YI3 → YI2 + I⁺ + 2 e⁻", "eV": {"ωB97M-V": 14.15, "PBE0-D3(BJ)": 14.24, "r²SCAN-D4": 14.31, "B2GP-PLYP-D3(BJ)": 14.11, "CCSD(T)": 14.12}, "agreement": "They agree on its sign, and span 0.20 eV (1% of ωB97M-V's).", "of_which_eV": {"zero-point": -0.02, "spin–orbit": -0.5}, "dissociation_energy_of_YI3⁺_into_these_in_ωB97M-V_eV": 5.1}, {"dissociative attachment": "e⁻ + YI3 → YI2⁻ + I", "eV": {"ωB97M-V": 1.99, "PBE0-D3(BJ)": 2.3, "r²SCAN-D4": 2.52, "B2GP-PLYP-D3(BJ)": 2.13, "CCSD(T)": 2.01}, "agreement": "They agree on its sign, and span 0.53 eV (27% of ωB97M-V's).", "of_which_eV": {"zero-point": -0.02, "spin–orbit": -0.28}, "dissociation_energy_of_YI3⁻_into_these_in_ωB97M-V_eV": 3.86}, {"dissociative attachment": "e⁻ + YI3 → YI2 + I⁻", "eV": {"ωB97M-V": 0.9, "PBE0-D3(BJ)": 0.91, "r²SCAN-D4": 0.93, "B2GP-PLYP-D3(BJ)": 0.93, "CCSD(T)": 0.92}, "agreement": "They agree on its sign, and span 0.03 eV (3% of ωB97M-V's).", "of_which_eV": {"zero-point": -0.02, "spin–orbit": 0.02}, "dissociation_energy_of_YI3⁻_into_these_in_ωB97M-V_eV": 2.76}, {"ion pair": "e⁻ + YI3 → YI2⁺ + I⁻ + e⁻", "eV": {"ωB97M-V": 7.39, "PBE0-D3(BJ)": 7.33, "r²SCAN-D4": 7.3, "B2GP-PLYP-D3(BJ)": 7.37, "CCSD(T)": 7.43}, "agreement": "They agree on its sign, and span 0.13 eV (2% of ωB97M-V's).", "of_which_eV": {"zero-point": -0.01, "spin–orbit": 0.01}}]}], "notes": ["In ωB97M-V the lowest dissociative ionisation here is e⁻ + YI3 → YI2⁺ + I + 2 e⁻, at 10.32 eV. It's the lowest in the other methods too.", "In ωB97M-V the lowest dissociative attachment here is e⁻ + YI3 → YI2 + I⁻, at 0.90 eV. It's the lowest in the other methods too."]}, "structures": [{"species": "YI3", "spin": "singlet", "in_ωB97X-D3(BJ)": {"parts": [{"part": "Y", "count": 1, "Hirshfeld_charge_e": 0.65}, {"part": "I", "count": 3, "distances_Å": {"Y–I": 2.755}, "Hirshfeld_charge_e": -0.21}], "angles_degrees": {"I–Y–I": [120]}, "zero_point_energy_eV": 0.05, "harmonic_wavenumbers_cm⁻¹": "32 38 41 158 270 270", "atoms_Å": "Y 0.000 0.000 0.000; I 1.315 -1.617 -1.802; I 0.051 2.737 -0.312; I -1.356 -1.117 2.122"}}, {"species": "YI3⁺", "spin": "doublet", "⟨S²⟩_in_ωB97M-V": 0.76, "starts_relaxed": {"by the learned potential": 18, "by DFT": 8}, "in_ωB97X-D3(BJ)": {"parts": [{"part": "Y", "count": 1, "Hirshfeld_charge_e": 0.84, "Hirshfeld_spin": 0.01}, {"part": "I", "count": 1, "distances_Å": {"Y–I": 2.679}, "Hirshfeld_charge_e": -0.07, "Hirshfeld_spin": 0.0}, {"part": "I", "count": 2, "distances_Å": {"Y–I": 2.801}, "Hirshfeld_charge_e": 0.11, "Hirshfeld_spin": 0.49}], "angles_degrees": {"I–Y–I": [70, 115]}, "zero_point_energy_eV": 0.053, "harmonic_wavenumbers_cm⁻¹": "31 35 106 178 218 286", "atoms_Å": "Y 0.000 0.000 0.000; I 2.191 -1.300 -0.829; I 0.476 2.517 1.133; I -0.470 -0.069 2.761"}}, {"species": "YI3⁻", "spin": "doublet", "⟨S²⟩_in_ωB97M-V": 0.75, "starts_relaxed": {"by the learned potential": 18, "by DFT": 7}, "in_ωB97X-D3(BJ)": {"parts": [{"part": "Y", "count": 1, "Hirshfeld_charge_e": 0.14, "Hirshfeld_spin": 0.9}, {"part": "I", "count": 3, "distances_Å": {"Y–I": 2.845}, "Hirshfeld_charge_e": -0.38, "Hirshfeld_spin": 0.03}], "angles_degrees": {"I–Y–I": [120]}, "zero_point_energy_eV": 0.041, "harmonic_wavenumbers_cm⁻¹": "17 33 36 130 219 220", "atoms_Å": "Y 0.000 0.000 0.000; I 1.336 -1.677 -1.870; I 0.039 2.823 -0.348; I -1.410 -1.142 2.190"}}], "notes_on_the_results": {"doubts": ["The spin–orbit shift, which is only rough for a transition metal's ions, is 0.50 eV for e⁻ + YI3 → YI2 + I⁺ + 2 e⁻."]}, "run_times": ["ωB97X-D3(BJ) relaxations of a neutral species, with its vibrations, and its single points in four functionals and with spin–orbit coupling, and its ions at that structure, its Hartree–Fock orbitals and its dipole in small fields, in PySCF (4 atoms): 529 s on 8 vCPUs (AMD EPYC).", "CCSD(T) in a quadruple-zeta basis, in PySCF, 9 runs (3 to 4 atoms): 54 to 916 s each on 8 vCPUs (AMD EPYC, Intel Xeon).", "search over the ions' shapes, conformers and spins, with the learned potential OrbMol-v2, 2 runs (3 to 4 atoms): 14 to 20 s each on 4 vCPUs (AMD EPYC).", "ωB97X-D3(BJ) relaxations of a cation, with its vibrations, and its single points in four functionals and with spin–orbit coupling, in PySCF (4 atoms): 695 s on 8 vCPUs (AMD EPYC).", "ωB97X-D3(BJ) relaxations of an anion, with its vibrations, and its single points in four functionals and with spin–orbit coupling, in PySCF (4 atoms): 575 s on 8 vCPUs (Intel Xeon).", "ωB97X-D3(BJ) relaxations of a neutral species, with its vibrations, and its single points in four functionals and with spin–orbit coupling, and its ions at that structure, its Hartree–Fock orbitals and its dipole in small fields, in PySCF, 2 runs (1 to 3 atoms): 43 to 429 s each on 4 vCPUs (AMD EPYC, Intel Xeon).", "ωB97X-D3(BJ) relaxations of a cation, with its vibrations, and its single points in four functionals and with spin–orbit coupling, in PySCF, 2 runs (1 to 3 atoms): 61 to 234 s each on 4 vCPUs (AMD EPYC).", "ωB97X-D3(BJ) relaxations of an anion, with its vibrations, and its single points in four functionals and with spin–orbit coupling, in PySCF, 2 runs (1 to 3 atoms): 39 to 696 s each on 4 vCPUs (AMD EPYC).", "CCSD(T) in a quadruple-zeta basis, in PySCF, 3 runs (1 atoms): 11 to 45 s each on 4 vCPUs (AMD EPYC)."]}